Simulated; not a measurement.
{"formula": "Ti2N2BrCl", "space_group": "Pmm2", "property": "refractive index and optical absorption", "method": {"name": "r²SCAN+rVV10 by independent particles, moved to HSE06's gap, without excitons, local fields, phonons or spin–orbit coupling", "program": "dft", "known_error": "In our tests on 54 crystals with direct gaps over 1.2 eV, it missed the refractive index measured below the gap by 3% on average, while Abbe numbers were about a quarter too high, and absorption near the edge was often only half the measured."}, "notes": ["Local fields would lower the index and the absorption most for light polarised perpendicular to its layers. In our tests on four layered semiconductors, that index less the one within the layers was 0.2 to 0.6 too high, so a large birefringence may be half the real one, and a small one many times too small or of the wrong sign.", "The onsets share the error of HSE06's gap. We have no test on such crystals, and in our tests on other compounds of early transition metals HSE06 was usually wider than the measured gap, mostly an edge of absorption, by 0.4 to 1.0 eV."], "caution": "Some of these results are doubtful; see the notes after them.", "values": {"refractive_index_at_long_wavelengths": 2.65, "electronic_permittivity": 7.04, "refractive_index_at_589_nm": 2.81, "refractive_index_at_589_nm_by_polarisation": {"along a": 2.76, "along b": 3.19, "along c": 2.46}, "birefringence_at_long_wavelengths": 0.553, "birefringence_at_589_nm": 0.736, "abbe_number": null, "onset_of_direct_absorption_at_1_per_μm_eV": 1.6, "onset_above_band_gap_eV": 0.0, "onset_of_direct_absorption_at_10_per_μm_eV": 3.15, "direct_absorption_at_589_nm_per_μm": 5.9, "efficiency_of_an_ideal_solar_cell_0.5_μm_thick_by_direct_absorption_percent": 30.4}, "structure": {"cell": {"a": 3.304, "b": 3.917, "c": 8.07}, "sites": [["Ti", "1a", 0, 0, 0], ["Ti", "1d", 0.5, 0.5, 0.1891], ["N", "1b", 0, 0.5, 0.0503], ["N", "1c", 0.5, 0, 0.1391], ["Br", "1b", 0, 0.5, 0.4349], ["Cl", "1c", 0.5, 0, 0.7734]], "relaxed_in": "r²SCAN+rVV10", "starting_structure": "a calculated one from the Open Quantum Materials Database"}, "ground_state": {"method": "r²SCAN+rVV10", "program": "dft", "energy_above_hull_meV_per_atom": 2, "magnetic_order": "none"}, "notes_on_the_results": {"notes": ["Every transition is moved up by 0.71 eV, which makes the least direct gap 1.60 eV, as in HSE06. That is also its band gap.", "The transition across r²SCAN+rVV10's least direct gap, at Γ, is allowed: its Kane energy 2|p|²/m is 1.38 eV, as a mean over polarisations (4.1 along a, 0.00 along b and 0.00 along c).", "Some polarisation reaches 1 per μm at 1.60 eV, and at 3.27 eV all of them do, a spread of 1.67 eV. By axis, it is first reached at 1.60 eV along a, 1.93 eV along b and 3.27 eV along c.", "Up to 9 eV, the mean ε₂, smoothed by 0.1 eV, has peaks of 1.7 at 1.8 eV, 7.5 at 3.5 eV, 12 at 4.1 eV and 5.7 at 7.4 eV.", "Light of 589 nm lies above the direct gap, so the index there is the real part of a complex one, which we haven't tested and which can change fast with the wavelength. The mean index rises by 0.0993 from 656 to 486 nm, for an Abbe number of 18.2, which doesn't count, since the crystal absorbs at or near those wavelengths.", "Sunlight (AM1.5G) offers 25.5 mA/cm² above the band gap of 1.60 eV, of which a film 500 nm thick on a mirror, with no reflection at its front, absorbs 25.4. With only the radiative loss of a perfect absorber with that gap, a film's efficiency would be 30.4%.", "The remaining notes are on the crystal's structure and ground state.", "At its size, the gap in r²SCAN+rVV10 is typically 20 to 40% too narrow, by our tests, and can be under half the real one."]}, "run_times": {"this_property": ["HSE06 single point (6 atoms, 128 k-points): 9 s on 16 vCPUs (AMD EPYC).", "r²SCAN+rVV10 single point with independent-particle optics (6 atoms, 336 k-points, 168-point k-mesh for the optics, 56 bands, k·p interpolation between the k-points): 42 s on 4 vCPUs (Intel Xeon).", "r²SCAN+rVV10 single point with independent-particle optics (6 atoms, 336 k-points, 1 k-point for the optics, 19 empty bands): 41 s on 4 vCPUs (Intel Xeon).", "Together these used 7.9 vCPU-minutes."]}}